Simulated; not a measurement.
{"formula": "FeNi3P2", "space_group": "Ibam", "property": "Mössbauer parameters", "of": {"nucleus": "57Fe"}, "method": {"name": "r²SCAN", "program": "dft", "known_error": "In our tests its isomer shifts missed 37 measured ones by 0.07 mm/s on average, and its splittings were typically a quarter off, but far more in FeSi, FeP and FeSe and where d orbitals are nearly degenerate."}, "notes": ["The parameters are for atoms at rest. Velocities are for the γ ray of 14.41 keV. The splitting has the sign of eQVzz, for the excited level's tabulated quadrupole moment Q of +160 mb (Stone, IAEA, INDC(NDS)-0833, 2021).", "The isomer shift is against α-iron, at room temperature, from the density at the nucleus by a straight line that is fitted to the measured shifts of 37 sites.", "The remaining notes are on the crystal's structure and ground state.", "r²SCAN puts the magnetic metals Cr, Fe and Co too low in energy beside many of their compounds, so one that has been made can seem unstable, most of all where that element is among its competing phases."], "values": {"sites": {"Fe": {"isomer_shift_mm_per_s": 0.13, "quadrupole_splitting_mm_per_s": -0.22, "Vzz_1e21_V_per_m2": -1.32, "asymmetry": 0.26, "Vzz_axis": "along c"}}}, "structure": {"cell": {"a": 4.859, "b": 11.08, "c": 4.964}, "sites": [["Fe", "4a", 0, 0, 0.25], ["Ni", "4b", 0.5, 0, 0.25], ["Ni", "8j", 0.2467, 0.3165, 0], ["P", "8j", 0.2324, 0.124, 0]], "relaxed_in": "r²SCAN", "starting_structure": "a calculated one from the Alexandria database"}, "ground_state": {"method": "r²SCAN", "program": "dft", "energy_above_hull_meV_per_atom": 67, "magnetic_order": "none"}, "notes_on_the_results": {"notes": ["By Löwdin's projections, Fe's d orbitals hold 7.18 electrons, and dxy + dx²−y² − (dxz + dyz)/2 − dz² is +0.05, with z along the axis of Vzz. These counts move charge from anions to cations, so they compare only between sites with like neighbours, and to about 0.03 electron. A positive imbalance makes Vzz more positive, but uneven p orbitals, which aren't counted, often outweigh it."]}, "run_times": {"this_property": ["r²SCAN single point with electric field gradients (12 atoms, 1,600 k-points): 19 s on 16 vCPUs (AMD EPYC).", "r²SCAN single point with electric field gradients (12 atoms, 600 k-points): 36 s on 4 vCPUs (AMD EPYC).", "r²SCAN single point (12 atoms, 600 k-points): 43 s on 4 vCPUs (AMD EPYC).", "Together these used 10 vCPU-minutes."]}}